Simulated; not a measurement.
{"formula": "Bi2Ga2Al2O9", "space_group": "Pbam", "property": "phonon spectrum", "method": {"name": "harmonic phonons by finite displacements in r²SCAN", "program": "The DFT code for the forces and phonopy 4.13 for the interpolation, with our own scripts for the force constants and sums", "known_error": "In our tests of r²SCAN on insulators without moments, the highest optical frequency at Γ, without any longitudinal shift, was typically 1.3% from the measured one (91 crystals) and the entropy at 298 K 1.2% (62), with nine in ten within about 6 and 4%, but one soft polar mode was 30% too low."}, "notes": ["The force constants are from frozen waves at 8 distinct wavevectors, on a superlattice that is at least 11 Å across.", "The LO–TO splitting is from Born charges and ε∞ found by perturbation theory with r²SCAN.", "The optical frequencies at Γ are without the shift of the longitudinal modes.", "The sums over the modes are given whether or not the crystal survives to each temperature, and leave out anharmonicity and thermal expansion.", "An instability between the calculated wavevectors could be missed, as could a weak one to a uniform strain.", "The Debye temperature is that of a Debye spectrum with the same mean frequency, and can lie far from the usual one, which rests on the sound waves.", "The dispersion's lines are in the reciprocal axes of the conventional cell, and run from Γ up to the wave that doubles the primitive cell. A point with * is interpolated, which is least sure for the lowest branches, and can make a real mode imaginary. At ζ = 0 the longitudinal modes have their shift for that direction.", "Wavevectors q are in the reciprocal axes of the conventional cell.", "The vibrations are calculated without spin–orbit coupling, which can shift them with such heavy atoms.", "The remaining notes are on the crystal's structure and ground state.", "With spin–orbit coupling a gap in r²SCAN is usually too narrow, so it needn't be nearer the real one than the gap without."], "structure": {"cell": {"a": 7.843, "b": 8.255, "c": 5.833}, "sites": [["Bi", "4g", 0.1766, 0.3276, 0], ["Ga", "4e", 0, 0, 0.2614], ["Al", "4h", 0.1455, 0.6591, 0.5], ["O", "2d", 0, 0.5, 0.5], ["O", "4g", 0.1489, 0.0646, 0], ["O", "4h", 0.142, 0.0887, 0.5], ["O", "8i", 0.1272, 0.7863, 0.251]], "relaxed_in": "r²SCAN", "starting_structure": "a calculated one from the Alexandria database"}, "values": {"has_imaginary_modes": false, "highest_frequency_cm-1": 947, "optical_frequencies_at_gamma_cm-1": [56, 64, 68, 81, 94, 100, 106, 110, 121, 134, 138, 140, 148, 154, 155, 160, 168, 170, 176, 183, 196, 216, 220, 224, 233, 237, 243, 243, 250, 259, 268, 294, 299, 316, 324, 329, 336, 341, 350, 353, 357, 366, 367, 367, 376, 380, 384, 400, 401, 402, 408, 411, 412, 420, 424, 428, 447, 456, 457, 481, 496, 523, 526, 537, 547, 550, 574, 575, 580, 583, 586, 586, 593, 671, 671, 676, 681, 699, 723, 733, 737, 743, 759, 823, 846, 924, 929], "highest_longitudinal_frequency_at_gamma_cm-1": 947, "frequencies_at_zone_boundary_cm-1": {"q = (1/2, 1/2, 0)": [49, 49, 55, 55, 67, 67, 78, 78, 101, 101, 125, 125, 127, 127, 145, 145, 169, 169, 177, 177, 184, 184, 199, 199, 208, 208, 227, 227, 235, 235, 236, 236, 271, 271, 277, 277, 323, 323, 339, 339, 342, 342, 362, 362, 363, 363, 366, 366, 397, 397, 400, 400, 412, 412, 414, 414, 434, 434, 447, 447, 447, 447, 514, 514, 533, 533, 548, 548, 567, 567, 578, 578, 582, 582, 593, 593, 672, 672, 678, 678, 722, 722, 723, 723, 781, 781, 830, 830, 936, 936], "q = (1/2, 0, 0)": [49, 49, 67, 67, 67, 67, 76, 76, 99, 99, 120, 120, 122, 122, 150, 150, 161, 161, 178, 178, 183, 183, 188, 188, 198, 198, 231, 231, 236, 236, 239, 239, 284, 284, 293, 293, 321, 321, 330, 330, 342, 342, 359, 359, 363, 363, 373, 373, 391, 391, 400, 400, 412, 412, 417, 417, 433, 433, 440, 440, 450, 450, 500, 500, 534, 534, 546, 546, 573, 573, 579, 579, 583, 583, 588, 588, 671, 671, 679, 679, 713, 713, 730, 730, 779, 779, 835, 835, 935, 935], "q = (0, 1/2, 0)": [55, 55, 59, 59, 65, 65, 85, 85, 98, 98, 112, 112, 124, 124, 147, 147, 157, 157, 173, 173, 176, 176, 200, 200, 219, 219, 230, 230, 230, 230, 239, 239, 267, 267, 294, 294, 317, 317, 342, 342, 345, 345, 367, 367, 369, 369, 378, 378, 396, 396, 399, 399, 406, 406, 412, 412, 426, 426, 445, 445, 456, 456, 513, 513, 532, 532, 546, 546, 568, 568, 580, 580, 586, 586, 593, 593, 671, 671, 678, 678, 729, 729, 738, 738, 754, 754, 834, 834, 939, 939], "q = (0, 0, 1/2)": [55, 59, 67, 69, 73, 75, 86, 96, 102, 103, 106, 119, 130, 140, 146, 147, 162, 181, 184, 190, 191, 195, 207, 212, 220, 221, 239, 244, 244, 246, 249, 274, 277, 283, 284, 288, 289, 291, 303, 331, 334, 338, 350, 356, 356, 359, 360, 376, 377, 389, 392, 396, 406, 420, 427, 428, 432, 442, 447, 475, 478, 481, 513, 520, 522, 525, 534, 540, 552, 556, 560, 572, 572, 580, 592, 605, 674, 690, 708, 714, 723, 730, 731, 734, 741, 786, 821, 843, 922, 924], "q = (0, 1/2, 1/2)": [67, 67, 69, 69, 76, 76, 87, 87, 96, 96, 103, 103, 140, 140, 150, 150, 165, 165, 200, 200, 203, 203, 210, 210, 217, 217, 223, 223, 238, 238, 263, 263, 283, 283, 284, 284, 289, 289, 321, 321, 324, 324, 341, 341, 371, 371, 382, 382, 390, 390, 407, 407, 418, 418, 420, 420, 458, 458, 468, 468, 485, 485, 504, 504, 515, 515, 531, 531, 554, 554, 567, 567, 583, 583, 588, 588, 684, 684, 713, 713, 721, 721, 738, 738, 756, 756, 832, 832, 925, 925], "q = (1/2, 0, 1/2)": [67, 67, 69, 69, 73, 73, 86, 86, 96, 96, 112, 112, 138, 138, 164, 164, 171, 171, 179, 179, 190, 190, 206, 206, 224, 224, 231, 231, 242, 242, 265, 265, 281, 281, 283, 283, 289, 289, 314, 314, 336, 336, 352, 352, 373, 373, 375, 375, 384, 384, 402, 402, 420, 420, 427, 427, 443, 443, 457, 457, 458, 458, 507, 507, 518, 518, 542, 542, 559, 559, 562, 562, 583, 583, 594, 594, 685, 685, 699, 699, 724, 724, 741, 741, 766, 766, 827, 827, 926, 926], "q = (1/2, 1/2, 1/2)": [68, 68, 74, 74, 78, 78, 82, 82, 95, 95, 112, 112, 141, 141, 148, 148, 164, 164, 199, 199, 200, 200, 205, 205, 215, 215, 219, 219, 246, 246, 273, 273, 284, 284, 286, 286, 299, 299, 299, 299, 333, 333, 344, 344, 369, 369, 381, 381, 389, 389, 412, 412, 422, 422, 429, 429, 448, 448, 458, 458, 470, 470, 508, 508, 518, 518, 542, 542, 559, 559, 563, 563, 573, 573, 592, 592, 691, 691, 693, 693, 728, 728, 736, 736, 768, 768, 824, 824, 927, 927]}, "dispersion_cm-1": {"(ζ, 0, 0)": {"ζ = 0": [0, 0, 0, 56, 64, 68, 81, 94, 100, 106, 110, 121, 134, 138, 140, 150, 154, 155, 160, 168, 176, 183, 189, 196, 220, 222, 224, 233, 237, 243, 243, 250, 259, 268, 293, 299, 317, 324, 329, 336, 341, 350, 353, 366, 367, 367, 376, 377, 384, 400, 401, 402, 405, 408, 412, 420, 424, 428, 447, 451, 456, 457, 481, 496, 526, 537, 547, 550, 567, 575, 576, 580, 583, 586, 586, 593, 671, 671, 676, 681, 699, 724, 733, 743, 759, 791, 823, 846, 924, 945], "ζ = 1/4*": [29, 37, 48, 56, 65, 68, 81, 87, 98, 105, 112, 121, 126, 130, 146, 149, 160, 163, 167, 172, 178, 185, 185, 193, 208, 210, 227, 235, 235, 239, 242, 243, 271, 274, 295, 298, 316, 328, 329, 330, 340, 347, 355, 361, 369, 370, 373, 376, 386, 395, 399, 400, 402, 410, 416, 423, 424, 434, 443, 446, 447, 456, 490, 501, 529, 536, 546, 548, 569, 576, 577, 578, 582, 586, 586, 591, 671, 671, 677, 680, 703, 722, 730, 736, 768, 787, 828, 842, 928, 942], "ζ = 1/2": [49, 49, 67, 67, 67, 67, 76, 76, 99, 99, 120, 120, 122, 122, 150, 150, 161, 161, 178, 178, 183, 183, 188, 188, 198, 198, 231, 231, 236, 236, 239, 239, 284, 284, 293, 293, 321, 321, 330, 330, 342, 342, 359, 359, 363, 363, 373, 373, 391, 391, 400, 400, 412, 412, 417, 417, 433, 433, 440, 440, 450, 450, 500, 500, 534, 534, 546, 546, 573, 573, 579, 579, 583, 583, 588, 588, 671, 671, 679, 679, 713, 713, 730, 730, 779, 779, 835, 835, 935, 935]}, "(0, ζ, 0)": {"ζ = 0": [0, 0, 0, 56, 64, 68, 87, 94, 100, 106, 110, 121, 134, 138, 146, 148, 154, 160, 168, 170, 171, 176, 183, 196, 216, 221, 224, 233, 237, 243, 243, 250, 259, 274, 293, 299, 316, 324, 335, 341, 344, 350, 353, 357, 366, 367, 367, 380, 384, 399, 400, 401, 402, 408, 411, 420, 424, 428, 431, 447, 457, 481, 496, 523, 526, 537, 547, 550, 572, 574, 575, 580, 583, 586, 588, 593, 671, 671, 676, 681, 723, 733, 737, 737, 753, 759, 823, 846, 929, 947], "ζ = 1/4*": [32, 36, 49, 56, 63, 64, 84, 95, 99, 102, 106, 122, 125, 133, 149, 149, 155, 158, 163, 172, 172, 183, 192, 196, 219, 220, 226, 232, 234, 237, 241, 245, 253, 273, 293, 303, 316, 318, 335, 342, 348, 350, 353, 357, 369, 376, 383, 383, 386, 389, 401, 402, 405, 408, 410, 411, 424, 425, 428, 451, 457, 480, 493, 524, 527, 536, 546, 548, 569, 571, 577, 583, 585, 588, 588, 593, 671, 671, 676, 680, 725, 732, 737, 737, 753, 757, 826, 842, 932, 945], "ζ = 1/2": [55, 55, 59, 59, 65, 65, 85, 85, 98, 98, 112, 112, 124, 124, 147, 147, 157, 157, 173, 173, 176, 176, 200, 200, 219, 219, 230, 230, 230, 230, 239, 239, 267, 267, 294, 294, 317, 317, 342, 342, 345, 345, 367, 367, 369, 369, 378, 378, 396, 396, 399, 399, 406, 406, 412, 412, 426, 426, 445, 445, 456, 456, 513, 513, 532, 532, 546, 546, 568, 568, 580, 580, 586, 586, 593, 593, 671, 671, 678, 678, 729, 729, 738, 738, 754, 754, 834, 834, 939, 939]}, "(0, 0, ζ)": {"ζ = 0": [0, 0, 0, 56, 64, 68, 81, 94, 100, 106, 110, 126, 134, 138, 140, 148, 154, 155, 168, 170, 176, 178, 183, 196, 216, 220, 224, 233, 237, 243, 250, 257, 259, 268, 293, 299, 316, 324, 329, 336, 341, 350, 353, 357, 366, 367, 367, 376, 380, 384, 400, 402, 404, 408, 411, 412, 420, 424, 437, 456, 457, 481, 496, 523, 525, 526, 537, 547, 550, 574, 576, 580, 583, 586, 586, 593, 671, 671, 681, 699, 723, 733, 737, 743, 759, 786, 823, 846, 924, 929], "ζ = 1/4*": [37, 44, 64, 67, 70, 74, 77, 89, 99, 105, 105, 122, 135, 144, 150, 154, 158, 166, 172, 181, 182, 185, 187, 206, 210, 218, 220, 235, 241, 252, 259, 262, 266, 276, 286, 294, 308, 311, 316, 332, 343, 344, 356, 362, 363, 367, 367, 373, 382, 384, 385, 392, 401, 402, 420, 421, 429, 438, 439, 468, 469, 479, 506, 515, 522, 537, 539, 542, 542, 565, 574, 574, 577, 582, 588, 600, 674, 682, 693, 703, 726, 732, 735, 742, 745, 786, 822, 844, 923, 926], "ζ = 1/2": [55, 59, 67, 69, 73, 75, 86, 96, 102, 103, 106, 119, 130, 140, 146, 147, 162, 181, 184, 190, 191, 195, 207, 212, 220, 221, 239, 244, 244, 246, 249, 274, 277, 283, 284, 288, 289, 291, 303, 331, 334, 338, 350, 356, 356, 359, 360, 376, 377, 389, 392, 396, 406, 420, 427, 428, 432, 442, 447, 475, 478, 481, 513, 520, 522, 525, 534, 540, 552, 556, 560, 572, 572, 580, 592, 605, 674, 690, 708, 714, 723, 730, 731, 734, 741, 786, 821, 843, 922, 924]}}, "density_of_states": {"bin_width_cm-1": 50, "percent_of_modes": [1, 10, 6, 9, 8, 7, 6, 10, 9, 4, 6, 9, 0, 4, 5, 2, 2, 0, 2]}, "mean_frequency_cm-1": 384, "mean_frequency_by_element_cm-1": {"Bi": 113, "Ga": 241, "Al": 466, "O": 458}, "debye_temperature_of_the_mean_frequency_K": 737, "widest_gap_cm-1": 76, "branch_groups": [{"branches": 76, "range_cm-1": [0, 605], "kinetic_energy_percent": {"O": 57, "Bi": 16, "Ga": 16, "Al": 12}}, {"branches": 10, "range_cm-1": [671, 791], "kinetic_energy_percent": {"O": 78, "Al": 21}}, {"branches": 2, "range_cm-1": [820, 846], "kinetic_energy_percent": {"O": 84, "Al": 16}}, {"branches": 2, "range_cm-1": [922, 947], "kinetic_energy_percent": {"O": 80, "Al": 20}}], "zero_point_energy_meV_per_atom": 71.5, "vibrational_free_energy_meV_per_atom": {"50 K": 71, "100 K": 70, "200 K": 61, "298 K": 45, "600 K": -39, "1000 K": -205}, "vibrational_entropy_J_per_K_mol_atoms": {"50 K": 1.5, "100 K": 4.9, "200 K": 12.3, "298 K": 18.9, "600 K": 33.5, "1000 K": 45.6}, "isochoric_heat_capacity_J_per_K_mol_atoms": {"50 K": 3.0, "100 K": 7.3, "200 K": 14.3, "298 K": 18.4, "600 K": 22.8, "1000 K": 24.1}, "isochoric_specific_heat_at_298_K_J_per_g_K": 0.365, "mean_on_site_force_constant_N_per_m": {"Bi": 245, "Ga": 293, "Al": 411, "O": 237}, "rms_displacement_along_one_axis_at_298_K_Å": {"Bi": 0.074, "Ga": 0.066, "Al": 0.065, "O": 0.083}, "rms_displacement_along_one_axis_at_0_K_Å": {"Bi": 0.031, "Ga": 0.036, "Al": 0.042, "O": 0.055}, "rms_displacement_by_axis_at_298_K_Å": {"Bi": {"a": 0.071, "b": 0.066, "c": 0.084}, "Ga": {"a": 0.072, "b": 0.069, "c": 0.057}, "Al": {"a": 0.065, "b": 0.064, "c": 0.067}, "O": {"a": 0.084, "b": 0.081, "c": 0.084}}}, "ground_state": {"method": "r²SCAN", "program": "dft", "energy_above_hull_meV_per_atom": 13, "magnetic_order": "none"}, "notes_on_the_results": {"notes": ["The zone's boundary is listed only where a wave doubles the cell. The softest mode there has 81% of its kinetic energy on Bi and 12% on O, and moves the atoms mostly along c. O moves furthest.", "The remaining notes are on the crystal's structure and ground state.", "The crystal lies 13 meV per atom above another structure of this formula, one from the Materials Project in space group Pbam too but with its atoms arranged differently.", "Without spin–orbit coupling, a wide gap in r²SCAN of an oxide of Bi is typically within about 10% of the measured edge of absorption."]}, "run_times": {"this_property": ["r²SCAN single point (30 atoms, 32 k-points): 44 s on 4 vCPUs (Intel Xeon).", "r²SCAN single point, 121 runs: from 7 s (30 atoms, 32 k-points) to 81 s (60 atoms, 16 k-points) on 16 vCPUs, summing to 75 min.", "r²SCAN DFPT permittivity and Born charges with their ground state (30 atoms, 24 k-points, further k-points of its own for the field's response): 20 s on 16 vCPUs (Intel Xeon).", "phonopy, phonon spectrum and thermal properties from given force constants (30 atoms): 6 s on 4 vCPUs (AMD EPYC).", "phonopy, phonon density of states from given force constants (30 atoms): 3 s on 4 vCPUs (AMD EPYC).", "phonopy, phonon dispersion from given force constants (30 atoms): 2 s on 4 vCPUs (AMD EPYC).", "Together these used 20 vCPU-hours."]}}